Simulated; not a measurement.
{"formula": "Ti2IrPdAl2", "space_group": "P-6m2", "property": "relaxed structure and formation energy", "method": {"name": "r²SCAN", "program": "dft", "known_error": "On alloys and other crystals with few anions or none in our tests, it missed measured formation enthalpies by 0.05 eV per atom and volumes by 1.5% on average. Its competing phases and elements may have used any of our builds. Put on one zero, their energies agreed within 0.13 meV per atom in nine of ten, but about one magnetic run in fifty ended in another state."}, "notes": ["A learned potential took the relaxation's first steps, and DFT finished it. No distortion of lower symmetry was looked for, except any that an order of spins or orbitals brings, so the crystal may be unstable against one.", "The values with spin–orbit coupling rest on a further run, with no atom moved and the spins started along c. All the others leave it out.", "The hull is built from a list of measured and predicted phases of these elements, in the same method. Most of those were relaxed by a learned potential and then loosely by DFT, which in a few left the potential's cell as it was.", "In our tests the cohesive energies of 22 transition metals missed by 0.4 eV per atom on average, and a compound carries its elements' errors in proportion.", "The states at the Fermi level are averaged over about 0.1 eV.", "A label such as Al1 counts that element's sites, in the structure's order.", "The formation energy is relative to ω-Ti (lower in r²SCAN than its usual form), fcc Ir, fcc Pd (ferromagnetic in r²SCAN, unlike the real metal; the moments lower that metal by about 10 meV per Pd atom) and fcc Al.", "Our list of phases has no other structure of this formula, so none was compared."], "caution": "Some of these results are doubtful; see the notes after them.", "values": {"formation_energy_eV_per_atom": -0.799, "energy_above_hull_meV_per_atom": 82, "cohesive_energy_eV_per_atom": 5.43, "band_gap_eV": 0.0, "states_at_fermi_level_per_eV_per_atom": 0.77, "unenhanced_sommerfeld_coefficient_mJ_per_K2_per_mol_of_atoms": 1.83, "density_g_per_cm3": 8.25, "volume_Å3_per_atom": 15.04, "magnetic_order": "antiferromagnetic", "kind_of_order_is_decided_in_this_method": true, "net_moment_μB_per_formula_unit": 0.0, "formation_energy_with_spin_orbit_eV_per_atom": -0.795, "band_gap_with_spin_orbit_eV": 0.0, "states_at_fermi_level_with_spin_orbit_per_eV_per_atom": 0.76, "dimensions_of_bonding": 3, "is_polar": false, "nearest_neighbours_Å": {"Ir–Al": 2.55, "Pd–Al": 2.55, "Ti–Ti": 2.55}, "neighbours": {"Ti": "2 Ti at 2.55 and 2.79 Å, 3 Ir at 2.85 Å, 6 Al (3 at 2.85 and 3 at 2.91 Å) and 3 Pd at 2.91 Å", "Ir": "5 Al (3 at 2.55 and 2 at 2.67 Å) and 6 Ti at 2.85 Å", "Pd": "5 Al (3 at 2.55 and 2 at 2.67 Å) and 6 Ti at 2.91 Å", "Al1": "3 Pd at 2.55 Å, 2 Ir at 2.67 Å and 6 Ti at 2.91 Å", "Al2": "3 Ir at 2.55 Å, 2 Pd at 2.67 Å and 6 Ti at 2.85 Å"}, "shortest_distances_of_other_pairs_Å": {"Ir–Pd": 3.69, "Al–Al": 3.69}, "lowest_mixture_of_other_formulas": [{"formula": "Ti13Ir8Al9", "space_group": "R3m", "share_of_atoms": 0.625, "formation_energy_eV_per_atom": -0.921, "structure_is_by_analogy": true}, {"formula": "PdAl", "space_group": "P2_13", "share_of_atoms": 0.167, "formation_energy_eV_per_atom": -0.926, "structure_is_from": "the Materials Project"}, {"formula": "TiPdAl", "space_group": "P6_3/mmc", "share_of_atoms": 0.125, "formation_energy_eV_per_atom": -0.691, "structure_is_by_analogy": true}, {"formula": "Pd2TiAl", "space_group": "Fm-3m", "share_of_atoms": 0.083, "formation_energy_eV_per_atom": -0.774, "structure_is_from": "the Materials Project"}], "energy_above_that_mixture_meV_per_atom": 82}, "structure": {"cell": {"a": 4.417, "c": 5.34}, "sites": [["Ti", "2g", 0, 0, 0.2383], ["Ir", "1c", "1/3", "2/3", 0], ["Pd", "1f", "2/3", "1/3", 0.5], ["Al", "1d", "1/3", "2/3", 0.5], ["Al", "1e", "2/3", "1/3", 0]], "relaxed_in": "r²SCAN", "before_relaxation": {"source": "a calculated one from the Open Quantum Materials Database", "space_group": "P-6m2", "cell": {"a": 4.458, "c": 5.272}, "sites": [["Ti", "2g", 0, 0, 0.2389], ["Ir", "1c", "1/3", "2/3", 0], ["Pd", "1f", "2/3", "1/3", 0.5], ["Al", "1d", "1/3", "2/3", 0.5], ["Al", "1e", "2/3", "1/3", 0]]}}, "notes_on_the_results": {"notes": ["DFT often gives a metal weak moments that the real one lacks, so this one's may not be real."]}, "run_times": {"relaxation_and_ground_state": ["The learned potential PET-MAD, first guess at the structure, which DFT may not use (6 atoms): 14 s on 4 vCPUs (AMD EPYC).", "r²SCAN single point, 14 runs: from 7 s (6 atoms, 135 k-points, spin-polarised) to 36 s (12 atoms, 224 k-points, spin-polarised, light settings) on 4 vCPUs (AMD EPYC), summing to 4.7 min.", "r²SCAN single point, 4 runs (spin-polarised): from 12 s (12 atoms, 256 k-points, light settings) to 25 s (24 atoms, 128 k-points, light settings) on 16 vCPUs (AMD EPYC), summing to 67 s.", "r²SCAN relaxation, 6 runs: from 10 s (6 atoms, 1,210 k-points, 5 steps) to 36 s (12 atoms, 605 k-points, spin-polarised, 6 steps) on 16 vCPUs (AMD EPYC), summing to 1.9 min.", "r²SCAN relaxation (6 atoms, 567 k-points, 6 steps): 16 s on 4 vCPUs (AMD EPYC).", "r²SCAN single point with band energies (12 atoms, 605 k-points, bands at 120 k-points, spin-polarised): 24 s on 16 vCPUs (AMD EPYC).", "r²SCAN single point with density of states (12 atoms, 147 k-points, 1,176-point k-mesh for the density of states, spin-polarised): 22 s on 16 vCPUs (AMD EPYC).", "r²SCAN+SOC single point with density of states (12 atoms, 147 k-points, 1,176-point k-mesh for the density of states): 30 s on 16 vCPUs (AMD EPYC).", "Together these used 90 vCPU-minutes."]}}